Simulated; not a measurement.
{"series": "Knocking C, kicked with any ligands of its own, off diamond, along the normal", "what_changes": "the face and its ending, and with them the slab", "about": "These values are gathered from the members' own records, and the series may have further members that aren't given here. A pair of members is compared in the methods that have both. The methods disagree on it if two put it in opposite orders, each by more than any stated margin, and it's otherwise too close to tell if one is within that margin. Signs are counted likewise. A percentage is null where the mean size is within the margin. Agreement between methods doesn't show that they're right.", "quantities": [{"quantity": "the least kick that takes it off, in eV", "methods_and_checks": ["Molecular dynamics in r²SCAN in VASP, on few k-points, with each threshold found to within 3%. Where surfaces are compared, each has one site, chosen for its few bonds to the host, and beside a foreign atom if any is. It needn't be the easiest site. A group's atoms all get the same velocity, and the threshold for a recoil of just one of them could be quite different. A sample was searched again in other functionals. Three thresholds in r²SCAN were checked against electron-beam damage. A threshold's largest part is the energy to free an atom, which was checked by 24 elements' cohesive energies, without zero-point or spin–orbit terms. In r²SCAN those are a mean of 0.36 eV (6%) off, and the differences between elements 0.51 eV (25%), of which 94% have the right sign. The three thresholds meet the marks that were set beforehand, but those differences miss theirs, of 20%, so a comparison between elemental solids is rough."], "members": [{"member": "bare diamond(100), with symmetric dimers (2×1): C from atom 112, with 3 bonds to C", "note": "Its own record lists doubts.", "r²SCAN": 12.7}, {"member": "diamond(100)-(2×1), with one H on each dimer atom: CH from atom 112, with 3 bonds to C", "r²SCAN": 15.3}, {"member": "diamond(111), with one H on each top C atom: CH from atom 80, with 3 bonds to C", "r²SCAN": 15.3}]}, {"quantity": "the frozen removal energy, in eV", "methods_and_checks": ["In VASP, on few k-points. The energy to take the kicked atoms far away with every atom frozen, theirs and the slab's, as single points on the r²SCAN structure. The slab and the free atoms are each neutral, and each the lowest that a few starting spins led to. The other methods start from r²SCAN's electronic states, and only rVV10 has long-range dispersion. Nothing relaxes, so it's more than a desorption energy. It can't be measured."], "members": [{"member": "bare diamond(100), with symmetric dimers (2×1): C from atom 112, with 3 bonds to C", "note": "Its own record lists doubts.", "r²SCAN": 11.05, "r²SCAN+rVV10": 11.18, "PBEsol": 12.33, "RPBE": 10.99, "HSE06": 11.77}, {"member": "diamond(100)-(2×1), with one H on each dimer atom: CH from atom 112, with 3 bonds to C", "r²SCAN": 11.65, "r²SCAN+rVV10": 11.81, "PBEsol": 12.37, "RPBE": 11.06, "HSE06": 12.15}, {"member": "diamond(111), with one H on each top C atom: CH from atom 80, with 3 bonds to C", "r²SCAN": 11.8, "r²SCAN+rVV10": 11.97, "PBEsol": 12.44, "RPBE": 11.07, "HSE06": 12.31}], "agreement": {"margin": 0.1, "all methods": {"on_each_member's_sign": {"agree": 3, "disagree": 0}, "on_each_pair's_order": {"agree": 0, "disagree": 0, "too_close_to_tell": 3}}, "r²SCAN+rVV10 against r²SCAN": {"on_each_member's_sign": {"agree": 3, "disagree": 0}, "on_each_pair's_order": {"agree": 3, "disagree": 0}, "mean_difference": 0.153, "mean_absolute_difference_as_percent_of_the_mean_size": 1.3, "mean_absolute_difference_in_changes_between_members_as_percent_of_their_mean_size": 5.3}, "PBEsol against r²SCAN": {"on_each_member's_sign": {"agree": 3, "disagree": 0}, "on_each_pair's_order": {"agree": 1, "disagree": 0, "too_close_to_tell": 2}, "mean_difference": 0.88, "mean_absolute_difference_as_percent_of_the_mean_size": 7.7, "mean_absolute_difference_in_changes_between_members_as_percent_of_their_mean_size": 85.3}, "RPBE against r²SCAN": {"on_each_member's_sign": {"agree": 3, "disagree": 0}, "on_each_pair's_order": {"agree": 0, "disagree": 0, "too_close_to_tell": 3}, "mean_difference": -0.46, "mean_absolute_difference_as_percent_of_the_mean_size": 4.0, "mean_absolute_difference_in_changes_between_members_as_percent_of_their_mean_size": 89.3}, "HSE06 against r²SCAN": {"on_each_member's_sign": {"agree": 3, "disagree": 0}, "on_each_pair's_order": {"agree": 3, "disagree": 0}, "mean_difference": 0.577, "mean_absolute_difference_as_percent_of_the_mean_size": 5.0, "mean_absolute_difference_in_changes_between_members_as_percent_of_their_mean_size": 29.3}}}]}